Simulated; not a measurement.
{"formula": "NaRa2PuO6", "space_group": "Fm-3m", "property": "refractive index and optical absorption", "method": {"name": "r²SCAN by independent particles, moved to HSE06's gap, without excitons, local fields, phonons or spin–orbit coupling", "program": "dft", "known_error": "We have no test on magnets, and in our tests on 54 other crystals with direct gaps over 1.2 eV, it missed the refractive index measured below the gap by 3% on average."}, "notes": ["In a magnet one shift for all transitions is crude, and those within an ion's own shell, which colour many such crystals, are missing. With Pu, spin–orbit coupling could lower the edge by anything from almost nothing to about 1.2 eV, and no value from this spectrum is corrected for that. If p, d or f levels of Pu form a band edge, spin–orbit coupling mixes them, which can brighten a weak or forbidden transition, though not one that parity forbids. r²SCAN misplaces the f levels of Pu, so the transitions from or to them are unreliable.", "Spin–orbit coupling, which is left out, splits a partly filled f shell, and may change the gap and this spectrum markedly.", "The onsets share the error of HSE06's gap. We have no test on such magnets, and in our tests on four magnetic dioxides of actinides HSE06 missed the measured gap by 0.3 eV on average.", "The remaining notes are on the crystal's structure and ground state.", "Nearly all the compounds of Ra from which the hull is built are copies of like elements' compounds, so a missing competing phase is likelier than usual.", "A partly filled 5f shell has several states in r²SCAN, and a calculation can end in one that is up to 0.1 eV per atom above the lowest, with another gap and another ranking of the magnetic orders.", "r²SCAN puts the filled 5f levels of plutonium too high and the empty ones too low, so the real gap may be much wider than r²SCAN's, as it was by 1.5 to 2 eV in our tests of three dioxides.", "With spin–orbit coupling a gap in r²SCAN is usually too narrow, so it needn't be nearer the real one than the gap without.", "r²SCAN can choose the wrong magnetic order, or give one to a crystal that really has none."], "caution": "Some of these results are doubtful; see the notes after them.", "structure": {"cell": {"a": 8.654}, "sites": [["Na", "4a", 0, 0, 0], ["Ra", "8c", 0.25, 0.25, 0.25], ["Pu", "4b", 0.5, 0.5, 0.5], ["O", "24e", 0.2691, 0, 0]], "relaxed_in": "r²SCAN", "starting_structure": "a guess, made by putting other elements into another crystal's structure, with its cell estimated from like compounds, by learned potentials and a fit to DFT's volumes"}, "values": {"refractive_index_at_long_wavelengths": 2.06, "electronic_permittivity": 4.26, "refractive_index_at_589_nm": 2.14, "abbe_number": 18, "onset_of_direct_absorption_at_1_per_μm_eV": 3.49, "onset_above_band_gap_eV": 0.05, "onset_of_direct_absorption_at_10_per_μm_eV": 3.58, "direct_absorption_at_589_nm_per_μm": 0, "efficiency_of_an_ideal_solar_cell_0.5_μm_thick_by_direct_absorption_percent": 1.3}, "ground_state": {"method": "r²SCAN", "program": "dft", "energy_above_hull_meV_per_atom": 0, "magnetic_order": "antiferromagnetic"}, "notes_on_the_results": {"notes": ["Every transition is moved up by 1.24 eV, which makes the least direct gap 3.45 eV, as in HSE06. That is also its band gap, to within 0.02 eV.", "The transition across r²SCAN's least direct gap is forbidden or nearly so: its Kane energy 2|p|²/m is under 0.01 eV. The first transition at that point whose mean Kane energy is 1 eV or more lies 2.66 eV higher.", "The polarisations' onsets lie close together: their spread, from where one reaches 1 per μm to where all do, is 0.04 eV.", "Up to 10 eV, the mean ε₂, smoothed by 0.1 eV, has 5 peaks, of which the lowest in energy and the most prominent are 4.0 at 4.2 eV, 6.9 at 6.3 eV, 6.1 at 7.5 eV and 3.3 at 8.2 eV.", "The order of its spins splits polarisations that the given structure makes alike, so the spread of the onsets is unsure, and the birefringence may owe something to that order.", "The remaining notes are on the crystal's structure and ground state.", "The ground state's moments on plutonium are the spins alone, without the orbital moments that spin–orbit coupling brings. The real moments on plutonium, and their order, may be quite different, or they may vanish."]}, "run_times": {"this_property": ["HSE06 single point with band energies, 2 runs (20 atoms, 18 k-points, bands at 5 k-points, spin-polarised): 11 min each on 32 vCPUs (Intel Xeon).", "PBEsol+U single point, 2 runs (20 atoms, 8 k-points, spin-polarised): 16 to 19 s each on 4 vCPUs (Intel Xeon).", "PBEsol+U search for the lowest filling of the orbitals (20 atoms, 8 k-points, spin-polarised, light settings): 13 s on 4 vCPUs (Intel Xeon).", "r²SCAN single point with independent-particle optics (20 atoms, 108 k-points, 111 empty bands, k·p interpolation between the k-points, spin-polarised): 21 min on 4 vCPUs (Intel Xeon).", "r²SCAN single point with independent-particle optics (20 atoms, 108 k-points, 1 k-point for the optics, 74 empty bands, spin-polarised): 12 s on 16 vCPUs (AMD EPYC).", "Together these used 13 vCPU-hours."]}}